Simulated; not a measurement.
{"formula": "TaNi2", "space_group": "I4/mmm", "property": "core-level shift in X-ray photoemission", "of": {"line": "Ni 2p", "reference": "NiAl, in space group 221"}, "method": {"name": "r²SCAN without spin–orbit coupling, with a core electron lifted to the Fermi level on one atom in a supercell of 27 atoms, and the valence electrons relaxed (ΔSCF). Our own script subtracts the reference crystal's result", "program": "VASP 6.6.1", "known_error": "In our tests on 43 lines of metals it missed the measured shifts by 0.3 eV on average, and Pd's and Pt's in intermetallics were about 0.6 too high."}, "notes": ["A positive shift is a higher binding energy than the reference's. The initial-state part is from the level's depth in the ground state, and the screening part is positive where the hole is screened less well than in the reference. Satellites, vibrations and surfaces are left out.", "The level's depth is from the crystal's own cell, and the screening part from two runs of the supercell with the same settings, with the hole and without. There the hole's atom is a species of its own, and the others may have softer PAW files.", "The reference was calculated at its measured structure."], "values": {"binding_energy_from_the_fermi_level_eV": 852.77, "binding_energy_shift_eV": -0.03, "initial_state_part_eV": 0.1, "screening_part_eV": -0.13, "counted_from": "the Fermi level", "reference_counted_from": "the Fermi level"}, "structure": {"cell": {"a": 3.145, "c": 7.827}, "sites": [["Ta", "2a", 0, 0, 0], ["Ni", "4e", 0, 0, 0.3336]], "relaxed_in": "r²SCAN", "starting_structure": "a measured one from the Crystallography Open Database"}, "ground_state": {"method": "r²SCAN", "program": "our DFT code", "energy_above_hull_meV_per_atom": 4, "magnetic_order": "none"}, "run_times": {"this_property": ["VASP, r²SCAN ground state with its core levels, 2 runs: 33 s (2 atoms, 8,788 k-points) and 61 s (3 atoms, 5,400 k-points) on 16 vCPUs.", "VASP, r²SCAN ΔSCF core-level binding energy from a ground state and a core-hole run, 2 runs (4×4×4 k-mesh): 3.7 min (32 atoms) and 3.9 min (27 atoms) on 16 vCPUs (AMD EPYC).", "Together these used 2.4 vCPU-hours.", "Its runs, timed or not, include those on its reference."]}}